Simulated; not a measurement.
{"formula": "TaIr", "space_group": "P2_1/m", "property": "plasma frequency and Fermi velocity", "method": {"name": "r²SCAN", "program": "The DFT code and BoltzTraP2 26.3.1", "known_error": "In our tests on 28 metals, its plasma frequencies missed the measured ones by 13% in the median and were mostly too high, most of all in the magnets Fe and FeSn, at 1.7 and 2.6 times the measured."}, "notes": ["BoltzTraP2 interpolated the bands from 910 irreducible k-points. The sums over the Fermi surface are at 300 K, without spin–orbit coupling. The plasma frequency is Drude's, unscreened. All electrons are taken to have one mean free path λ, which isn't calculated. Correlations that make electrons heavier are left out."], "structure": {"cell": {"a": 2.847, "b": 4.61, "c": 4.93, "beta": 96.67}, "sites": [["Ta", "2e", 0.0881, 0.25, 0.3098], ["Ir", "2e", 0.4697, 0.25, 0.8183]], "relaxed_in": "r²SCAN", "starting_structure": "a calculated one from the Alexandria database"}, "values": {"plasma_frequency_eV": 5.38, "rms_fermi_velocity_1e5_m_per_s": 5.62, "resistivity_times_mean_free_path_1e-16_ohm_m2": 10.1, "lowest_plasma_frequency_eV": 4.06, "highest_plasma_frequency_eV": 6.53, "resistivity_times_mean_free_path_along_best_axis_1e-16_ohm_m2": 6.4, "resistivity_times_mean_free_path_along_worst_axis_1e-16_ohm_m2": 18.0}, "ground_state": {"method": "r²SCAN", "program": "dft", "energy_above_hull_meV_per_atom": 1, "magnetic_order": "none"}, "notes_on_the_results": {"notes": ["The plasma frequency is 6.53 eV at 2° from the normal to the bc plane, 5.26 at 2° from c and 4.06 along b, with a root mean square of 5.38. On their own k-mesh, these sums have 0.56 states per eV and atom at the Fermi level.", "The resistivity times λ is 6.40 × 10⁻¹⁶ Ω m² at 3° from a, 11.5 at 3° from the normal to the ab plane and 18.0 along b, with a harmonic mean of 10.1."]}, "run_times": {"this_property": ["r²SCAN single point with band energies, 2 runs (4 atoms, 672 k-points): 27 s (bands at 328 k-points) and 30 s (bands at 320 k-points) on 4 vCPUs (Intel Xeon).", "r²SCAN single point with band energies (4 atoms, 672 k-points, bands at 910 k-points): 8 s on 16 vCPUs (Intel Xeon).", "BoltzTraP2, band interpolation and Boltzmann transport, 2 runs (4 atoms, 6 bands): 7 s (328 irreducible k-points) and 10 s (910 irreducible k-points) on 4 vCPUs (AMD EPYC).", "Together these used 7.1 vCPU-minutes."]}}